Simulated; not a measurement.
{"series": "Binding of L, with a charge of −1, to give V(IV) with 1 × L, at a net charge of +1", "what_changes": "the ligand L", "about": "These values are gathered from the members' own records, and the series may have further members that aren't given here. A pair of members is compared in the methods that have both. The methods disagree on it if two put it in opposite orders, each by more than any stated margin, and it's otherwise too close to tell if one is within that margin. Signs are counted likewise. A percentage is null where the mean size is within the margin. Agreement between methods doesn't show that they're right.", "quantities": [{"quantity": "log₁₀ K of binding, with 12 outer waters", "methods_and_checks": ["Single points in def2-TZVPD and SMD water, with any CCSD(T) in a local approximation (DLPNO) and near its basis limit, on B3LYP-D4's structures and vibrations of the lowest forms that a learned potential proposed, at 25 °C. Any CCSD(T) has ωB97M-V's outer waters. All methods share their arrangements, which scatter by about 6 kJ/mol a solute, so small differences between members may be chance. Against 553 binding constants that were measured, or follow from measured constants, ωB97M-V's values with 12 outer waters were 2.5 powers of ten off on average (50% of their mean size), with a mean error of +1.8. The other methods' average misses were: PBE0-D3(BJ) 3.3, r²SCAN-D4 2.9, CCSD(T) 2.5 (on 131). Between like-charged cases that differ only in the ion or the ligand, the 2741 changes were off by 67% of their measured mean size, and 92% of the 1754 of a power of ten or more had the right sign. Within one oxidation state, the 2708 changes were off by 67% of their measured mean size, and 92% of the 1736 of a power of ten or more had the right sign. The check of ωB97M-V, whose marks were 2 powers of ten, 50% and 85%, was missed."], "members": [{"member": "acetate, as C₂H₃O₂⁻", "note": "[VO(H₂O)₅]²⁺ + C₂H₃O₂⁻ ⇌ [VO(C₂H₃O₂)(H₂O)₄]⁺ + H₂O. Its record lists a doubt.", "ωB97M-V": 5.1, "PBE0-D3(BJ)": 5.6, "r²SCAN-D4": 5.5}, {"member": "acetylacetonate, as C₅H₇O₂⁻", "note": "[VO(H₂O)₅]²⁺ + C₅H₇O₂⁻ ⇌ [VO(C₅H₇O₂)(H₂O)₃]⁺ + 2 H₂O. Its record lists a doubt.", "ωB97M-V": 13.9, "PBE0-D3(BJ)": 15.2, "r²SCAN-D4": 14.6}, {"member": "chloride, as Cl⁻", "note": "[VO(H₂O)₅]²⁺ + Cl⁻ ⇌ [VOCl(H₂O)₄]⁺ + H₂O. Its record lists a doubt.", "ωB97M-V": -1.1, "PBE0-D3(BJ)": -0.3, "r²SCAN-D4": -0.8}, {"member": "fluoride, as F⁻", "note": "[VO(H₂O)₅]²⁺ + F⁻ ⇌ [VOF(H₂O)₄]⁺ + H₂O. Its record lists a doubt.", "ωB97M-V": 5.3, "PBE0-D3(BJ)": 5.2, "r²SCAN-D4": 5.5}, {"member": "glycinate, as C₂H₄NO₂⁻", "note": "[VO(H₂O)₅]²⁺ + C₂H₄NO₂⁻ ⇌ [VO(C₂H₄NO₂)(H₂O)₃]⁺ + 2 H₂O. Its record lists a doubt.", "ωB97M-V": 9.4, "PBE0-D3(BJ)": 10.4, "r²SCAN-D4": 9.0}, {"member": "nitrate, as NO₃⁻", "note": "[VO(H₂O)₅]²⁺ + NO₃⁻ ⇌ [VO(NO₃)(H₂O)₄]⁺ + H₂O. Its record lists a doubt.", "ωB97M-V": 1.8, "PBE0-D3(BJ)": 1.9, "r²SCAN-D4": 3.4}, {"member": "phosphate, as H₂PO₄⁻", "note": "[VO(H₂O)₅]²⁺ + H₂PO₄⁻ ⇌ [VO(H₂PO₄)(H₂O)₄]⁺ + H₂O. Its record lists a doubt.", "ωB97M-V": 2.1, "PBE0-D3(BJ)": 3.4, "r²SCAN-D4": 1.9}, {"member": "silicate, as H₃SiO₄⁻", "note": "[VO(H₂O)₅]²⁺ + H₃SiO₄⁻ ⇌ [VO(H₃SiO₄)(H₂O)₄]⁺ + H₂O. Its record lists a doubt.", "ωB97M-V": 9.6, "PBE0-D3(BJ)": 8.3, "r²SCAN-D4": 8.3}], "agreement": {"margin": 0.5, "all methods": {"on_each_member's_sign": {"agree": 7, "disagree": 0, "too_close_to_tell": 1}, "on_each_pair's_order": {"agree": 25, "disagree": 1, "too_close_to_tell": 2}}, "PBE0-D3(BJ) against ωB97M-V": {"on_each_member's_sign": {"agree": 7, "disagree": 0, "too_close_to_tell": 1}, "on_each_pair's_order": {"agree": 25, "disagree": 0, "too_close_to_tell": 3}, "mean_difference": 0.45, "mean_absolute_difference_as_percent_of_the_mean_size": 13.3, "mean_absolute_difference_in_changes_between_members_as_percent_of_their_mean_size": 17.0}, "r²SCAN-D4 against ωB97M-V": {"on_each_member's_sign": {"agree": 8, "disagree": 0}, "on_each_pair's_order": {"agree": 25, "disagree": 0, "too_close_to_tell": 3}, "mean_difference": 0.163, "mean_absolute_difference_as_percent_of_the_mean_size": 10.6, "mean_absolute_difference_in_changes_between_members_as_percent_of_their_mean_size": 16.7}}}, {"quantity": "log₁₀ K of binding, with no outer waters", "methods_and_checks": ["Single points in def2-TZVPD and SMD water, with any CCSD(T) in a local approximation (DLPNO) and near its basis limit, on B3LYP-D4's structures and vibrations of the lowest forms that a learned potential proposed, at 25 °C. Each species' form was chosen by ωB97M-V, allowing for outer waters, and so needn't be its lowest without them, or in another method. Against 553 binding constants that were measured, or follow from measured constants, ωB97M-V's values with no outer waters were 9.3 powers of ten off on average (185% of their mean size), with a mean error of +9.3. The other methods' average misses were: PBE0-D3(BJ) 10.0, r²SCAN-D4 10.1, LC-ωPBE-D3(BJ) 10.4, CCSD(T) 9.1 (on 188). Between like-charged cases that differ only in the ion or the ligand, the 2741 changes were off by 121% of their measured mean size, and 93% of the 1754 of a power of ten or more had the right sign. Within one oxidation state, the 2708 changes were off by 120% of their measured mean size, and 93% of the 1736 of a power of ten or more had the right sign. The check of ωB97M-V, whose marks were 2 powers of ten, 50% and 85%, was missed."], "members": [{"member": "acetate, as C₂H₃O₂⁻", "note": "[VO(H₂O)₅]²⁺ + C₂H₃O₂⁻ ⇌ [VO(C₂H₃O₂)(H₂O)₄]⁺ + H₂O. Its record lists a doubt.", "ωB97M-V": 12.3, "PBE0-D3(BJ)": 13.3, "r²SCAN-D4": 14.0, "LC-ωPBE-D3(BJ)": 12.3}, {"member": "acetylacetonate, as C₅H₇O₂⁻", "note": "[VO(H₂O)₅]²⁺ + C₅H₇O₂⁻ ⇌ [VO(C₅H₇O₂)(H₂O)₃]⁺ + 2 H₂O. Its record lists a doubt.", "ωB97M-V": 23.1, "PBE0-D3(BJ)": 23.8, "r²SCAN-D4": 23.9, "LC-ωPBE-D3(BJ)": 23.5}, {"member": "chloride, as Cl⁻", "note": "[VO(H₂O)₅]²⁺ + Cl⁻ ⇌ [VOCl(H₂O)₄]⁺ + H₂O. Its record lists a doubt.", "ωB97M-V": 9.7, "PBE0-D3(BJ)": 10.7, "r²SCAN-D4": 10.9, "LC-ωPBE-D3(BJ)": 10.3}, {"member": "fluoride, as F⁻", "note": "[VO(H₂O)₅]²⁺ + F⁻ ⇌ [VOF(H₂O)₄]⁺ + H₂O. Its record lists a doubt.", "ωB97M-V": 22.0, "PBE0-D3(BJ)": 22.3, "r²SCAN-D4": 23.9, "LC-ωPBE-D3(BJ)": 21.0}, {"member": "glycinate, as C₂H₄NO₂⁻", "note": "[VO(H₂O)₅]²⁺ + C₂H₄NO₂⁻ ⇌ [VO(C₂H₄NO₂)(H₂O)₃]⁺ + 2 H₂O. Its record lists a doubt.", "ωB97M-V": 19.5, "PBE0-D3(BJ)": 20.8, "r²SCAN-D4": 20.3, "LC-ωPBE-D3(BJ)": 20.8}, {"member": "nitrate, as NO₃⁻", "note": "[VO(H₂O)₅]²⁺ + NO₃⁻ ⇌ [VO(NO₃)(H₂O)₄]⁺ + H₂O. Its record lists a doubt.", "ωB97M-V": 2.9, "PBE0-D3(BJ)": 3.1, "r²SCAN-D4": 4.2, "LC-ωPBE-D3(BJ)": 2.4}, {"member": "phosphate, as H₂PO₄⁻", "note": "[VO(H₂O)₅]²⁺ + H₂PO₄⁻ ⇌ [VO(H₂PO₄)(H₂O)₄]⁺ + H₂O. Its record lists a doubt.", "ωB97M-V": 9.0, "PBE0-D3(BJ)": 9.9, "r²SCAN-D4": 10.0, "LC-ωPBE-D3(BJ)": 9.3}, {"member": "silicate, as H₃SiO₄⁻", "note": "[VO(H₂O)₅]²⁺ + H₃SiO₄⁻ ⇌ [VO(H₃SiO₄)(H₂O)₄]⁺ + H₂O. Its record lists a doubt.", "ωB97M-V": 17.3, "PBE0-D3(BJ)": 18.4, "r²SCAN-D4": 18.6, "LC-ωPBE-D3(BJ)": 17.6}], "agreement": {"margin": 0.5, "all methods": {"on_each_member's_sign": {"agree": 8, "disagree": 0}, "on_each_pair's_order": {"agree": 26, "disagree": 0, "too_close_to_tell": 2}}, "PBE0-D3(BJ) against ωB97M-V": {"on_each_member's_sign": {"agree": 8, "disagree": 0}, "on_each_pair's_order": {"agree": 28, "disagree": 0}, "mean_difference": 0.812, "mean_absolute_difference_as_percent_of_the_mean_size": 5.6, "mean_absolute_difference_in_changes_between_members_as_percent_of_their_mean_size": 5.3}, "r²SCAN-D4 against ωB97M-V": {"on_each_member's_sign": {"agree": 8, "disagree": 0}, "on_each_pair's_order": {"agree": 27, "disagree": 0, "too_close_to_tell": 1}, "mean_difference": 1.25, "mean_absolute_difference_as_percent_of_the_mean_size": 8.6, "mean_absolute_difference_in_changes_between_members_as_percent_of_their_mean_size": 5.5}, "LC-ωPBE-D3(BJ) against ωB97M-V": {"on_each_member's_sign": {"agree": 8, "disagree": 0}, "on_each_pair's_order": {"agree": 27, "disagree": 0, "too_close_to_tell": 1}, "mean_difference": 0.175, "mean_absolute_difference_as_percent_of_the_mean_size": 3.8, "mean_absolute_difference_in_changes_between_members_as_percent_of_their_mean_size": 9.5}}}, {"quantity": "the product's shortest bond from the centre to that ligand, in Å", "methods_and_checks": ["B3LYP-D4 in C-PCM water, with no outer waters. Each species' form was chosen by ωB97M-V, allowing for outer waters, and so needn't be its lowest without them, or in another method."], "members": [{"member": "acetate, as C₂H₃O₂⁻", "note": "In [VO(C₂H₃O₂)(H₂O)₄]⁺.", "B3LYP-D4": 1.963}, {"member": "acetylacetonate, as C₅H₇O₂⁻", "note": "In [VO(C₅H₇O₂)(H₂O)₃]⁺.", "B3LYP-D4": 1.949}, {"member": "chloride, as Cl⁻", "note": "In [VOCl(H₂O)₄]⁺.", "B3LYP-D4": 2.321}, {"member": "fluoride, as F⁻", "note": "In [VOF(H₂O)₄]⁺.", "B3LYP-D4": 1.846}, {"member": "glycinate, as C₂H₄NO₂⁻", "note": "In [VO(C₂H₄NO₂)(H₂O)₃]⁺.", "B3LYP-D4": 1.951}, {"member": "nitrate, as NO₃⁻", "note": "In [VO(NO₃)(H₂O)₄]⁺.", "B3LYP-D4": 2.021}, {"member": "phosphate, as H₂PO₄⁻", "note": "In [VO(H₂PO₄)(H₂O)₄]⁺.", "B3LYP-D4": 1.954}, {"member": "silicate, as H₃SiO₄⁻", "note": "In [VO(H₃SiO₄)(H₂O)₄]⁺.", "B3LYP-D4": 1.9}]}]}